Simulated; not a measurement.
{"series": "Films of WRh3 (space group P6_3/mmc) with diffuse faces", "what_changes": "the face and the current's direction", "about": "These values are gathered from the members' own records, and the series may have further members that aren't given here. A pair of members is compared in the methods that have both. The methods disagree on it if two put it in opposite orders, each by more than any stated margin, and it's otherwise too close to tell if one is within that margin. Signs are counted likewise. A percentage is null where the mean size is within the margin. Agreement between methods doesn't show that they're right.", "quantities": [{"quantity": "the resistivity at 10 nm and 295 K, in µΩ cm", "methods_and_checks": ["Plane-wave PAW DFT, on perfect crystals, each at its functional's own 0 K lattice. Each film or square line is a flawless single crystal at 295 K, with the bulk's bands, and with walls that are assumed to scatter every electron diffusely. Grain boundaries, liners, surface states and confinement are left out, so the narrowest widths only show that model's limit. It's solved in the relaxation-time approximation, in which each state takes the transport time of the nearest patch of the Fermi surface in the bulk's full Boltzmann solution for scattering by phonons. A mean is over 192 evenly spread orientations, as for long grains in series. This model passed its lab check on elemental metals' films. With diffuse faces the main method differed from 16 measured rises in resistivity of thin single-crystal films, of 6 elemental metals and nearly all from one laboratory, by 39% on average (12 too low), where our limit for passing is 50%, and gave about half of the one magnet's. It differed from 12 less certain values by a factor of 1.5 on average. An earlier study of this model missed a stricter limit on more films. Lines are unchecked. No compound has a firm check. The indices count a conventional cell whose a, b and c are 5.47, 5.47 and 4.34 Å."], "members": [{"member": "(0001), with the current along [11-20]", "r²SCAN": 27.7, "PBEsol": 24.7, "RPBE": 29.2, "r²SCAN with spin–orbit coupling": 28.7}, {"member": "(0001), with the current at right angles to [11-20]", "r²SCAN": 27.7, "PBEsol": 24.7, "RPBE": 29.2, "r²SCAN with spin–orbit coupling": 28.7}, {"member": "(10-10), with the current along [0001]", "r²SCAN": 21.4, "PBEsol": 19.3, "RPBE": 23.0, "r²SCAN with spin–orbit coupling": 23.2}, {"member": "(10-10), with the current at right angles to [0001]", "r²SCAN": 30.3, "PBEsol": 27.3, "RPBE": 31.8, "r²SCAN with spin–orbit coupling": 31.4}, {"member": "(11-20), with the current along [0001]", "r²SCAN": 21.5, "PBEsol": 19.3, "RPBE": 23.1, "r²SCAN with spin–orbit coupling": 23.2}, {"member": "(11-20), with the current at right angles to [0001]", "r²SCAN": 29.6, "PBEsol": 26.6, "RPBE": 31.1, "r²SCAN with spin–orbit coupling": 30.8}, {"member": "(10-11), with the current along [-12-10]", "r²SCAN": 29.2, "PBEsol": 26.2, "RPBE": 30.8, "r²SCAN with spin–orbit coupling": 30.4}, {"member": "(10-11), with the current at right angles to [-12-10]", "r²SCAN": 28.6, "PBEsol": 26.1, "RPBE": 30.2, "r²SCAN with spin–orbit coupling": 30.1}], "agreement": {"margin": 0.3, "all methods": {"on_each_member's_sign": {"agree": 8, "disagree": 0}, "on_each_pair's_order": {"agree": 24, "disagree": 0, "too_close_to_tell": 4}}, "PBEsol against r²SCAN": {"on_each_member's_sign": {"agree": 8, "disagree": 0}, "on_each_pair's_order": {"agree": 25, "disagree": 0, "too_close_to_tell": 3}, "mean_difference": -2.72, "mean_absolute_difference_as_percent_of_the_mean_size": 10.1, "mean_absolute_difference_in_changes_between_members_as_percent_of_their_mean_size": 10.9}, "RPBE against r²SCAN": {"on_each_member's_sign": {"agree": 8, "disagree": 0}, "on_each_pair's_order": {"agree": 25, "disagree": 0, "too_close_to_tell": 3}, "mean_difference": 1.55, "mean_absolute_difference_as_percent_of_the_mean_size": 5.7, "mean_absolute_difference_in_changes_between_members_as_percent_of_their_mean_size": 1.5}, "r²SCAN with spin–orbit coupling against r²SCAN": {"on_each_member's_sign": {"agree": 8, "disagree": 0}, "on_each_pair's_order": {"agree": 25, "disagree": 0, "too_close_to_tell": 3}, "mean_difference": 1.31, "mean_absolute_difference_as_percent_of_the_mean_size": 4.9, "mean_absolute_difference_in_changes_between_members_as_percent_of_their_mean_size": 9.5}}}]}